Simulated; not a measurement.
{"property": "adsorption energy", "adsorbate": "InMe3", "adsorbate_name": "trimethylindium", "adsorbate_formula": "C3H9In", "surface": "bare Cu(100)", "series": ["Adsorption of InMe3 on bare Cu, changing the face"], "definition": "The energy of the slab with one adsorbate, less those of the relaxed clean slab and the free adsorbate, so that a negative one means binding. It has no zero-point, thermal or spin–orbit term.", "method": "Plane-wave PAW DFT, with a dipole correction and Gaussian smearing of 0.2 eV, extrapolated to none. r²SCAN+rVV10 relaxed the slabs at a cutoff of 570 eV with a shifted 2×2 mesh, and their energies are single points with a shifted 4×4 mesh. rev-vdW-DF2 and vdW-DF2 each relaxed the lowest structure and its references again, with no search of its own (so a looser form may be lower in it) and with the slab scaled to its own lattice, at 510 eV (570 for vdW-DF2). The free adsorbate is in a box, at Γ with 0.01 eV of smearing, relaxed from a conformer that the learned potential OrbMol chose. The DFT code's cutoffs are the middle of a smooth edge, and its single points have its search for lower electronic states. The slab's runs have no spin.", "slab": "The slab was cut from the bulk crystal, with 4 atomic layers. The lowest 2 are held at the bulk's places. Its cell has 64 Cu, and one adsorbate on one side, which is 0.99 per nm².", "search": "The learned potential PET-MAD with D3 and another learned potential proposed poses from 240 starts and 48 further moves. DFT took a few steps in 15 trials, and went on to relax 8. The search was for the whole molecule, and didn't look for its reactions, whose products may lie much lower. Starts were put in contact, so a barrier may lie between the gas and a structure here.", "known_errors": "Against 21 measured energies of atoms, CH₃, CO and NO on late transition metals, most at a higher coverage than ours, r²SCAN+rVV10 failed our check. It missed them by 0.55 eV on average (23% of their mean), always binding too strongly, and changes between like cases by 0.14 eV (38%). The other methods' errors in the energies were 20% in rev-vdW-DF2, 8% in vdW-DF2 and 8% in RPBE. For CO and NO alone r²SCAN+rVV10's error was 51%, and it put CO on another site on 4 of 5 metals where it is measured on top. None of those adsorbates had In. Against the RPA on its own structures, on Cu, Ru, Mo and TiN, r²SCAN+rVV10 bound molecules more strongly by 0.42 eV on average (44%, in 38 cases), and atoms and radicals by 0.45 eV (12%, in 17). rev-vdW-DF2 did so by 21% and 13%. In 70 random cases, two searches that were at least as thorough as this one differed by over 0.05 eV in five (by up to 1.2 eV, or about 50%), and in a sixth only one of them found a minimum with the molecule whole. So a lower structure is missed in a few per cent or more. In 25 cases, 1.3 to 2 times the area moved the energy by 0.02 eV on average (1%), and 0.19 at most. On ten metallic faces two more held layers moved CO's and O's energies by 0.06 eV on average (2%), and by 0.13 at most.", "outcome": "No start stayed whole when DFT relaxed it, even one that began with no bond to the surface, so there is no value for the whole adsorbate. The rest is for the lowest product of those starts or of the same at other sites, which needn't be the lowest that there is.", "energy_of_that_product_eV": {"r²SCAN+rVV10": -1.85, "rev-vdW-DF2": -1.31, "vdW-DF2": -0.5}, "agreement": "The 3 functionals agree on the sign. They span 1.35 eV, or 73% of r²SCAN+rVV10's value.", "in_r²SCAN+rVV10": {"geometry": {"about": "A bond here is a distance within 0.4 Å of the sum of two covalent radii, or 0.3 Å with H.", "binding": "It is split into CH3In (bonded to the surface's Cu) and 2 × CH3 (bonded to the surface's Cu). Within the adsorbate 2 In–C bonds opened.", "bonds_to_the_surface": {"adsorbate In (which had bonds to 3 C) to surface Cu": {"ang": [2.52, 2.6, 2.73, 2.83], "bond_index_ICOBI": [0.35, 0.32, 0.23, 0.19]}, "adsorbate C (which had bonds to 3 H and 1 In) to surface Cu": {"ang": [2.09, 2.1, 2.16, 2.18], "bond_index_ICOBI": [0.3, 0.3, 0.18, 0.18]}}, "height_of_its_lowest_C_over_the_outermost_Cu_ang": 1.86, "its_most_changed_bonds_free_and_adsorbed_ang": {"C–H": [[1.089, 1.118], [1.092, 1.114], [1.091, 1.096], [1.089, 1.092]], "In–C": [[2.169, 2.156]]}, "largest_move_in_the_slab_but_for_H_ang": {"Cu": 0.22}, "shortest_distance_to_its_periodic_images_ang": 4.34}, "rVV10's_term_within_the_whole_eV": -0.59, "bader_charges_e": {"net_on_the_adsorbate's_atoms": -0.36, "at_its_closest_bonds_before_and_after": {"adsorbate In (which had bonds to 3 C)": [1.23, 0.75], "adsorbate C (which had bonds to 3 H and 1 In)": [-0.38, -0.37], "surface Cu": [-0.02, -0.11]}}, "dipole_of_the_free_adsorbate_debye": 0.01, "work_function_clean_and_covered_eV": [4.66, 4.01], "d_band_centre_of_the_clean_site_from_the_fermi_level_eV": {"Cu": -2.5}, "other_relaxed_structures": [{"binding": "It is split into C2H6In (bonded to the surface's Cu) and CH3 (bonded to the surface's Cu). Within the adsorbate 1 In–C bond opened.", "energy_from_the_same_zero_eV": -1.76}], "structure": {"about": "In Å, from the slab's nearest atom, with z along the outward normal.", "cell_ang": [[10.07, 0.0, 0.0], [0.0, 10.07, 0.0], [0.0, 0.0, 26.0]], "adsorbate": ["In -4.15 1.16 1.91", "C -2.34 3.82 1.79", "H -1.95 4.86 1.88", "H -1.54 3.24 2.27", "H -3.23 3.80 2.42", "C -3.86 1.25 4.05", "H -4.72 1.71 4.52", "H -2.97 1.85 4.26", "H -3.72 0.24 4.44", "C -1.21 -0.06 1.79", "H -1.71 -0.89 2.30", "H -0.13 -0.34 1.90", "H -1.31 0.85 2.39"], "nearest_atoms_of_the_slab": ["Cu 0.00 0.00 0.00", "Cu -2.49 5.05 0.00", "Cu -2.56 2.63 0.10", "Cu -2.46 0.01 0.11", "Cu -5.04 -0.03 -0.12", "Cu -5.11 2.50 -0.10", "Cu 0.07 5.05 -0.13", "Cu 0.03 2.55 -0.12", "Cu 0.02 -2.56 -0.13", "Cu -2.51 -2.52 -0.12", "Cu -5.04 5.03 -0.11", "Cu 2.54 0.00 -0.10", "Cu -3.72 1.27 -1.80", "Cu -1.27 3.77 -1.83", "Cu -1.25 -1.24 -1.82", "Cu -1.28 1.28 -1.79", "Cu -3.77 3.77 -1.82"]}}, "as_the_other_functionals_relaxed_it": {"rev-vdW-DF2": {"lattice_longer_by_percent": 1.3, "bond_from_its_In_to_Cu_ang": 2.54}, "vdW-DF2": {"lattice_longer_by_percent": 5.4, "bond_from_its_In_to_Cu_ang": 2.69}}, "orbital_levels_from_the_vacuum_eV": {"about": "An empty level within 1.2 eV of the vacuum is left out.", "r²SCAN+rVV10": {"free_adsorbate": {"highest_filled": -6.04, "lowest_empty": -1.29}}}, "runs_below": "They are those on the slab with its adsorbate, and any that ran out of memory. The references' had like inputs, and are left out with their warnings. The first steps were stopped after six on purpose, which the DFT code can call a failure.", "run_times": ["relaxations with a learned potential, and not DFT (77 atoms): 46 s on one shared H100.", "search for poses with the learned potential PET-MAD-S 1.6.0 and D3 (77 atoms): 957 s on 16 vCPUs (Intel Xeon).", "r²SCAN+rVV10 first steps from several poses in the DFT code, 4 runs (77 atoms): 489 to 1,163 s each on 8 vCPUs (AMD EPYC).", "r²SCAN+rVV10 relaxation, 8 runs (77 atoms): 144 to 1,337 s each on 8 vCPUs (AMD EPYC, Intel Xeon).", "r²SCAN+rVV10 single point, 2 runs (77 atoms): 182 to 2,096 s each on 16 vCPUs (AMD EPYC, Intel Xeon).", "rev-vdW-DF2 relaxation (77 atoms): 110 s on 8 vCPUs (AMD EPYC).", "rev-vdW-DF2 single point (77 atoms): 71 s on 16 vCPUs (AMD EPYC).", "vdW-DF2 relaxation (77 atoms): 448 s on 8 vCPUs (AMD EPYC).", "vdW-DF2 single point (77 atoms): 89 s on 16 vCPUs (AMD EPYC)."]}